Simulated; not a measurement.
{"material": "amorphous SiO₂/largely crystalline HfO₂ with an oxide layer of 75% Mo and 25% Ge", "family": "dipole layers between amorphous silica and largely crystalline hafnia", "design": {"dopant": "Ge", "codopant": "Mo", "share": 75}, "added_cations_1e14_per_cm2": {"Ge": 1.81, "Mo": 5.44}, "method": "Learned potentials made this structure. NEP89 quenched the two films, and PET-MAD relaxed them, and then, with every mass set to 25 u, melted the middle of the stack at 5000 K, held it at 3200 K for 4.5 ps, cooled it to 1400 K in 9 ps and then to 100 K, and relaxed it. r²SCAN at 500 eV (PAW, Γ point, dipole correction) then relaxed it for up to 12 steps, towards 0.12 eV/Å. Atoms tagged 0 stayed where the potentials put them, and those tagged 2 moved as one body. The undoped stacks' and crystalline oxides' values were calculated beforehand in the DFT code, with the same PAW files. A threshold shift is the vacuum step of a blank, which is the same stack with a layer of HfO₂, less this stack's.", "check_against_measurements": "This method missed its check: for six elements, differences between mean shifts were 0.32 V off, where 0.25 was allowed and predicting no change gives 0.44. That supports a large change's direction, and not its size. The other quantities are unchecked. No measured shift was compared for Ge. No measured shift was compared for Mo.", "limits": "There is no silicon channel, gate metal or fixed charge, and the layer was put at the interface by hand. The potentials have no explicit long-range electrostatics. PET-MAD's energies favour large dipoles more than r²SCAN's do, so it probably exaggerates differences between layers. The slab's free faces can set its gap. The melt's height is fixed by an assumed volume for each oxide, which the added thickness mostly repeats.", "note": "This is one small glass. Its step scatters from glass to glass by 0.6 to 1.2 V, depending on the layer, so only the mean of many is a prediction. A state's shares are as the DFT code divides it among the atoms, and another division would give other shares.", "zero_of_the_shifts": "The blank only adds HfO₂ to HfO₂, which should shift nothing, yet its vacuum step lies 0.26 ± 0.05 V from that of the stack with no layer, for an unknown cause. So the zero of these shifts is unsure by about that much, and those from the blank were mostly more negative than the measured ones. This layer's mean shift is negative from the blank and positive from the stack with no layer, so the calculation doesn't show which way it moves a threshold.", "threshold_shift_of_all_cells_V": {"mean": -0.179, "standard_error": 0.084, "cells": 123, "mean_from_the_stack_with_no_layer": 0.086}, "r2SCAN": {"vacuum_step_hafnia_less_silica_eV": -0.206, "slab_gap_eV": 1.399, "highest_filled_state_shares": {"Si": 0.0, "O": 0.94, "Hf": 0.05, "Mo": 0.0, "Ge": 0.0}, "lowest_empty_state_shares": {"Si": 0.02, "O": 0.36, "Hf": 0.0, "Mo": 0.62, "Ge": 0.0}, "threshold_shift_V": -1.322, "largest_force_left_eV_per_angstrom": 0.087, "dopants": {"Ge": {"effective_coordination_number": 3.91, "oxygen_bond_angstrom": 1.752, "share_of_its_oxygens_on_Si": 0.12, "share_of_its_oxygens_on_Hf": 0.62}, "Mo": {"effective_coordination_number": 4.18, "oxygen_bond_angstrom": 1.798, "share_of_its_oxygens_on_Si": 0.2, "share_of_its_oxygens_on_Hf": 0.4}}, "Si_O_Si_bridges": 44, "oxygens_on_one_Si": 8, "O_O_bonds": 0}, "structure_from_the_learned_potentials": {"cell_angstrom": [10.5, 10.5, 31.0], "elements": "Si O O O O O O O O O Si O Si O O Si Si Si O O O O Si O O O O O Si O O Si O O O Si Si O O O O O O O O Si O Si O O Si Si Si O Si Si Si Si O O Si O O Si O O O Si O O Si O O O Hf Hf Hf O O Hf Hf O O O O Hf O O O Hf O O Hf O O O Hf O O Hf Hf Hf O Hf O O O O Hf O Hf O O O Hf Hf O O O O Hf O Hf O Hf O O O O Hf O O O O O O O Hf O O O O Hf Hf O O O O O O O O Mo Mo Mo O O O Ge O Ge O Mo O O O O O O O O Mo O Mo", "tags": "101111111000101100001001001001001111110001001000101111111000110011000111211211111111222211121212121221211221222221112122212122121222112111211222111111111111111111111111111111", "positions_angstrom": [[6.807, 4.188, 11.756], [1.604, 3.578, 8.902], [9.119, 1.656, 9.699], [0.132, 3.175, 11.118], [7.437, 5.574, 12.324], [8.105, 9.772, 10.19], [7.144, 0.504, 17.542], [5.791, 4.65, 10.571], [5.569, 9.268, 10.752], [5.848, 6.997, 9.265], [1.526, 3.075, 7.369], [8.261, 9.441, 5.638], [9.324, 2.279, 11.149], [1.726, 1.472, 7.304], [9.744, 6.882, 12.166], [0.388, 7.644, 12.997], [8.939, 3.014, 6.284], [4.393, 4.19, 7.311], [9.164, 0.213, 7.761], [5.529, 4.785, 6.253], [4.191, 0.927, 10.883], [5.599, 0.946, 6.467], [9.341, 0.075, 6.143], [0.101, 9.234, 13.081], [7.541, 5.536, 7.822], [2.897, 3.779, 6.706], [4.536, 5.685, 13.663], [0.413, 10.182, 5.882], [8.28, 0.438, 9.082], [1.841, 7.359, 12.373], [4.138, 5.215, 8.544], [7.196, 8.347, 6.27], [1.554, 5.196, 10.99], [7.482, 8.216, 12.164], [0.413, 9.806, 10.533], [0.36, 10.448, 12.038], [1.52, 9.007, 9.659], [6.03, 3.123, 12.732], [1.435, 9.415, 8.121], [3.192, 10.084, 6.233], [8.231, 4.339, 5.581], [9.663, 1.042, 12.17], [5.116, 2.912, 8.007], [6.744, 0.899, 8.796], [8.312, 6.736, 10.068], [7.1, 5.345, 6.263], [7.702, 2.66, 7.308], [7.386, 6.855, 8.766], [2.958, 9.285, 10.339], [7.171, 6.848, 5.582], [1.503, 3.697, 10.504], [4.898, 5.81, 9.836], [3.088, 1.542, 11.921], [8.063, 3.24, 11.392], [4.345, 10.03, 10.061], [8.219, 6.844, 11.688], [7.021, 9.545, 11.377], [1.708, 10.411, 6.865], [7.702, 8.119, 7.8], [9.097, 1.572, 5.492], [9.099, 3.845, 17.174], [3.898, 1.706, 13.34], [4.488, 10.1, 8.462], [6.295, 1.896, 7.605], [1.41, 7.406, 9.776], [1.79, 0.668, 12.268], [5.653, 8.899, 6.288], [4.717, 10.113, 6.853], [10.487, 3.394, 6.795], [2.718, 2.941, 11.247], [2.207, 6.633, 10.97], [3.806, 6.501, 10.793], [4.703, 6.036, 25.507], [1.241, 6.096, 21.865], [5.142, 9.597, 20.325], [6.141, 9.539, 23.981], [10.441, 9.735, 20.133], [6.58, 2.533, 21.964], [1.329, 8.217, 19.584], [7.69, 0.946, 21.4], [2.375, 7.7, 21.421], [2.692, 8.933, 14.597], [3.709, 6.128, 21.591], [9.075, 2.802, 21.36], [2.261, 6.038, 25.456], [0.891, 2.538, 23.976], [9.953, 9.538, 25.507], [5.027, 0.789, 23.69], [2.987, 9.091, 17.34], [3.192, 4.271, 18.127], [6.45, 9.682, 21.897], [10.276, 7.788, 23.693], [6.376, 2.326, 18.434], [5.028, 7.787, 23.694], [5.143, 9.946, 13.906], [10.277, 4.289, 23.691], [3.125, 0.834, 17.63], [2.261, 2.539, 25.449], [3.714, 9.558, 21.713], [8.807, 4.287, 25.084], [6.144, 2.538, 23.986], [7.724, 4.25, 21.335], [9.953, 6.038, 25.507], [0.048, 2.569, 19.983], [8.763, 6.003, 21.119], [5.027, 4.287, 23.693], [2.302, 0.786, 23.494], [9.15, 0.862, 19.905], [0.892, 6.039, 23.981], [2.261, 9.542, 25.454], [3.555, 4.286, 25.082], [7.512, 2.541, 25.463], [7.555, 4.284, 23.5], [8.464, 7.936, 15.762], [2.695, 4.209, 21.411], [7.808, 7.647, 21.44], [7.554, 0.793, 23.5], [1.153, 2.528, 21.82], [7.554, 7.788, 23.499], [4.702, 9.537, 25.505], [3.555, 0.786, 25.079], [2.052, 2.721, 17.395], [6.141, 6.037, 23.983], [7.687, 3.112, 17.089], [3.556, 7.786, 25.083], [7.512, 9.541, 25.454], [3.693, 2.471, 21.509], [2.305, 4.29, 23.495], [1.62, 0.649, 16.08], [8.806, 7.787, 25.083], [9.955, 2.537, 25.504], [10.276, 0.787, 23.689], [1.115, 9.507, 21.821], [9.205, 10.436, 15.803], [4.702, 2.535, 25.508], [4.166, 4.579, 19.895], [1.245, 0.836, 19.787], [2.64, 0.855, 21.366], [7.512, 6.039, 25.456], [5.452, 5.994, 18.471], [3.932, 7.807, 19.815], [2.304, 7.788, 23.499], [0.892, 9.538, 23.979], [8.807, 0.788, 25.084], [10.143, 1.457, 17.788], [4.067, 4.677, 16.275], [2.478, 6.141, 17.932], [9.723, 3.847, 18.648], [3.711, 0.292, 19.477], [10.144, 3.313, 15.948], [6.403, 7.914, 20.008], [4.461, 2.486, 17.985], [5.063, 6.32, 20.107], [8.861, 0.134, 17.444], [5.076, 5.792, 15.271], [6.262, 5.953, 21.656], [9.11, 5.464, 16.724], [0.484, 7.76, 17.049], [2.065, 7.798, 18.024], [0.27, 6.892, 14.46], [0.714, 2.041, 16.458], [6.87, 3.766, 19.633], [5.747, 1.385, 13.383], [6.325, 0.8, 19.901], [1.741, 3.866, 19.671], [6.704, 5.322, 15.283], [6.933, 0.415, 12.297], [8.95, 9.254, 21.33], [9.342, 9.176, 18.378], [4.988, 7.674, 15.757], [4.468, 0.279, 16.291], [4.192, 9.26, 15.283], [6.377, 1.622, 14.892], [9.797, 6.965, 16.008]]}, "structure_after_r2SCAN": {"cell_angstrom": [10.5, 10.5, 31.0], "elements": "Si O O O O O O O O O Si O Si O O Si Si Si O O O O Si O O O O O Si O O Si O O O Si Si O O O O O O O O Si O Si O O Si Si Si O Si Si Si Si O O Si O O Si O O O Si O O Si O O O Hf Hf Hf O O Hf Hf O O O O Hf O O O Hf O O Hf O O O Hf O O Hf Hf Hf O Hf O O O O Hf O Hf O O O Hf Hf O O O O Hf O Hf O Hf O O O O Hf O O O O O O O Hf O O O O Hf Hf O O O O O O O O Mo Mo Mo O O O Ge O Ge O Mo O O O O O O O O Mo O Mo", "tags": "101111111000101100001001001001001111110001001000101111111000110011000111211211111111222211121212121221211221222221112122212122121222112111211222111111111111111111111111111111", "positions_angstrom": [[6.84, 4.241, 11.734], [1.604, 3.578, 8.902], [9.112, 1.67, 9.682], [0.174, 3.175, 11.092], [7.453, 5.621, 12.33], [8.109, 9.794, 10.208], [7.553, 1.11, 17.888], [5.791, 4.694, 10.572], [5.574, 9.32, 10.774], [5.848, 6.997, 9.265], [1.526, 3.075, 7.369], [8.261, 9.441, 5.638], [9.335, 2.332, 11.114], [1.726, 1.472, 7.304], [9.745, 6.964, 12.265], [0.394, 7.749, 13.073], [8.939, 3.014, 6.284], [4.393, 4.19, 7.311], [9.164, 0.213, 7.761], [5.529, 4.785, 6.253], [4.19, 0.988, 10.844], [5.599, 0.946, 6.467], [9.341, 0.075, 6.143], [0.165, 9.349, 13.063], [7.541, 5.536, 7.822], [2.897, 3.779, 6.706], [4.64, 5.992, 13.902], [0.413, 10.182, 5.882], [8.28, 0.438, 9.082], [1.837, 7.372, 12.452], [4.138, 5.215, 8.544], [7.196, 8.347, 6.27], [1.508, 5.252, 10.969], [7.483, 8.261, 12.182], [0.451, 9.944, 10.518], [0.405, 10.572, 12.03], [1.525, 9.072, 9.68], [6.114, 3.17, 12.704], [1.435, 9.415, 8.121], [3.192, 10.084, 6.233], [8.231, 4.339, 5.581], [9.667, 1.118, 12.164], [5.116, 2.912, 8.007], [6.744, 0.899, 8.796], [8.316, 6.773, 10.082], [7.1, 5.345, 6.263], [7.702, 2.66, 7.308], [7.386, 6.855, 8.766], [2.972, 9.315, 10.348], [7.171, 6.848, 5.582], [1.526, 3.746, 10.5], [4.88, 5.83, 9.842], [3.152, 1.652, 11.919], [8.11, 3.344, 11.293], [4.353, 10.072, 10.068], [8.236, 6.897, 11.713], [7.025, 9.596, 11.406], [1.708, 10.411, 6.865], [7.702, 8.119, 7.8], [9.097, 1.572, 5.492], [9.525, 4.527, 17.565], [3.973, 1.852, 13.311], [4.488, 10.1, 8.462], [6.295, 1.896, 7.605], [1.361, 7.484, 9.86], [1.829, 0.799, 12.264], [5.653, 8.899, 6.288], [4.717, 10.113, 6.853], [10.487, 3.394, 6.795], [2.779, 3.049, 11.23], [2.181, 6.681, 11.019], [3.774, 6.524, 10.787], [5.024, 6.742, 25.915], [1.546, 6.832, 22.269], [5.459, 10.269, 20.718], [6.463, 10.246, 24.388], [10.758, 10.458, 20.474], [6.907, 3.228, 22.348], [1.607, 8.902, 19.925], [8.009, 1.646, 21.797], [2.636, 8.406, 21.813], [2.693, 9.54, 14.99], [4.017, 6.833, 21.965], [9.422, 3.538, 21.774], [2.583, 6.744, 25.864], [1.213, 3.245, 24.383], [10.275, 10.244, 25.914], [5.348, 1.495, 24.097], [3.264, 9.672, 17.65], [3.652, 4.967, 18.629], [6.783, 10.361, 22.282], [10.597, 8.495, 24.1], [6.844, 2.946, 18.808], [5.35, 8.494, 24.101], [5.175, 10.237, 14.169], [10.599, 4.995, 24.099], [3.603, 1.549, 17.958], [2.583, 3.245, 25.856], [4.053, 10.269, 22.113], [9.129, 4.993, 25.492], [6.466, 3.244, 24.393], [8.039, 4.943, 21.732], [10.275, 6.744, 25.914], [0.41, 3.294, 20.417], [9.062, 6.706, 21.528], [5.349, 4.993, 24.1], [2.624, 1.492, 23.901], [9.488, 1.601, 20.302], [1.214, 6.745, 24.388], [2.583, 10.248, 25.861], [3.876, 4.992, 25.489], [7.834, 3.247, 25.87], [7.877, 4.99, 23.908], [8.814, 8.634, 16.134], [3.076, 4.831, 21.862], [8.099, 8.337, 21.843], [7.876, 1.5, 23.908], [1.501, 3.249, 22.236], [7.876, 8.494, 23.907], [5.024, 10.244, 25.912], [3.877, 1.493, 25.486], [2.506, 3.396, 17.906], [6.463, 6.743, 24.39], [8.19, 3.66, 17.438], [3.878, 8.493, 25.49], [7.833, 10.248, 25.861], [4.048, 3.093, 21.971], [2.626, 4.996, 23.902], [2.098, 1.451, 16.4], [9.128, 8.494, 25.491], [10.277, 3.243, 25.912], [10.597, 1.494, 24.096], [1.43, 10.205, 22.197], [9.584, 11.145, 16.027], [5.024, 3.242, 25.915], [4.608, 5.162, 20.444], [1.566, 1.55, 20.227], [2.958, 1.515, 21.788], [7.834, 6.745, 25.863], [5.534, 6.599, 18.857], [4.204, 8.514, 20.217], [2.626, 8.494, 23.906], [1.214, 10.244, 24.387], [9.129, 1.494, 25.491], [10.555, 2.158, 18.114], [4.224, 5.23, 16.616], [2.803, 6.762, 18.433], [10.141, 4.576, 19.036], [4.047, 0.94, 19.8], [10.655, 4.115, 16.376], [6.671, 8.542, 20.386], [4.948, 3.131, 18.308], [5.32, 7.012, 20.536], [9.287, 0.859, 17.672], [5.187, 6.244, 15.492], [6.556, 6.634, 22.055], [9.299, 6.122, 17.083], [0.875, 8.214, 17.263], [2.34, 8.406, 18.398], [0.293, 7.215, 14.623], [1.193, 2.815, 16.884], [7.306, 4.411, 19.972], [5.821, 1.467, 13.478], [6.681, 1.461, 20.276], [2.151, 4.562, 20.112], [6.834, 5.837, 15.535], [6.941, 0.441, 12.348], [9.264, 9.905, 21.624], [9.861, 9.941, 18.618], [4.976, 8.101, 15.995], [4.778, 0.759, 16.558], [4.217, 9.734, 15.668], [6.522, 1.867, 14.926], [10.062, 7.538, 16.28]]}, "run_times": ["melt and quench of 2 cells with the learned potential PET-MAD, 64 runs (174 atoms): 3,781 to 7,024 s each on 4 vCPUs (AMD EPYC, Intel Xeon).", "r²SCAN relaxation, 128 runs (174 atoms): 132 to 1,080 s each on 16 vCPUs (AMD EPYC, Intel Xeon).", "HSE06 single point, 3 runs (174 atoms): 662 to 1,084 s each on 16 vCPUs (AMD EPYC, Intel Xeon)."]}